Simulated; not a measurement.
{"reaction": "Si3H8 + HF → SiH(SiH3)2F + H2", "what": "Exchange of H in trisilane with HF, in the gas", "ligands": {"SiH3": "silyl"}, "about": "Each species is calculated as one uncharged molecule in vacuum, in its lowest form found, whatever its form in a real solid, liquid or vapour. Molecules are chosen to fill series, and some have never been made.", "series": ["Exchange of H in SiH2Z2 with HF, in the gas", "Exchange of H in SiH2(SiH3)2 with a co-reactant, in the gas"], "method": {"program": "The DFT code, in Gaussian basis sets, with all electrons and scalar relativity (X2C).", "structures": "Shapes, conformers and spins were searched with the learned potential OrbMol-v2. The lowest few of each spin were then relaxed in PBE0-D3(BJ), which also gave the harmonic vibrations. That used x2c-TZVPPall on C and H, and the energies' basis on other atoms.", "energies": "Single points on those structures, each with a search for lower electronic states, in x2c-TZVPPall (quadruple zeta from K on) with added diffuse functions, and with no counterpoise correction. Open shells are unrestricted, and so is a singlet where that lowers it. Each species has the spin that is lowest in ωB97M-V, which is the main method. ωB97M(2) is a double hybrid.", "CCSD(T)": "On restricted Hartree–Fock orbitals, in x2c-TZVPPall, plus MP2's change on going to x2c-QZVPPall with added diffuse functions. Hf to Hg instead have cc-pwCVTZ-PP and cc-pwCVQZ-PP, with core potentials. The valence is correlated, with any shells just under it, and the rest is frozen. It isn't extrapolated to a complete basis.", "thermal_terms": "An ideal gas at 1 bar, of rigid rotors with PBE0-D3(BJ)'s unscaled harmonic vibrations. The entropy of modes under about 100 cm⁻¹ is damped by Grimme's formula. Only one conformer counts, so entropies and free energies of floppy molecules are rough. All the methods share these terms, and the spin–orbit shift.", "charges_and_bond_orders": "Intrinsic charges and spin populations come from the DFT code's own form of intrinsic atomic orbitals, and bond orders are Wiberg–Mayer indices in similar orbitals.", "spin_orbit_coupling": "Only degenerate radicals' first-order lowering is counted, from their PBE0 orbitals, or for a free atom from the DFT code's built-in PBE atom."}, "check_against_measurements": "On 30 measured exchange enthalpies (nearly all the mean, per ligand, of replacing all of a centre's halides, methyls or hydrides with HF or water), ωB97M-V is off by a mean of 5 kJ/mol (11%), and passes the marks that were set beforehand. Its changes between like molecules are 19% off, and 58 of the 58 clear ones have the right sign. The other methods' mean errors are PBE0-D3(BJ) 15% on 32, r²SCAN-D4 10% on 32, ωB97M(2) 9.7%, CCSD(T) 7.6%. Cases that the two ωB97M functionals were probably fitted to don't count for those.", "check_of_the_search": "Of 139 random reactions that were searched again, with 2.5 times the effort and other random starts, 0 of 263 species and 2 of 32 saddles came out over 4 kJ/mol lower. The largest fall in a barrier was 41 kJ/mol (13%). The reaction enthalpies moved by a mean of 0.1 kJ/mol (0.04%). That leaves out 1 whose repeat hadn't ended.", "products_less_reactants": {"enthalpy_at_298_K_kJ_per_mol": {"ωB97M-V": -96.2, "PBE0-D3(BJ)": -85.9, "r²SCAN-D4": -100.4, "ωB97M(2)": -94.3, "CCSD(T)": -95.1}, "agreement": "The 5 values agree on its sign. They span 15 kJ/mol, or 15% of ωB97M-V's.", "its_parts_kJ_per_mol": {"ωB97M-V electronic energy": -86.8, "spin–orbit shift": 0.0, "PBE0-D3(BJ) zero-point energy": -11.5, "heating to 298 K": 2.2}, "PBE0-D3(BJ)_entropy_at_298_K_J_per_mol_K": -16, "ωB97M-V_Gibbs_energy_at_1_bar_kJ_per_mol": {"298 K": -91, "500 K": -89, "700 K": -86}, "D3(BJ)_dispersion's_part_of_PBE0's_value_kJ_per_mol": -0.3}, "barrier": {"path": "One step, in the reactant's spin, in which one molecule of the co-reactant binds to the centre, and passes a hydrogen to the leaving ligand's donor atom. No other mechanism was searched, and one may be faster. Any complex of the two reactants isn't calculated here. Where a Lewis acid meets a base such as NH3 or H2O, the barrier from their complex can be higher by 100 kJ/mol or more.", "search": "It's the lowest found in 16 tries with the learned potential OrbMol-v2, refined in PBE0-D3(BJ). Only the potential's own saddle, which lies close by, was followed downhill to both sides.", "check_against_measurements": "This kind of step is unchecked, as the check had no such case. A check on 9 measured activation energies (of β-hydride elimination from alkyls of B, Al and Ga, and of the decay of SiH4, Si2H6 and GeH4) missed its marks, as only 5 gave a saddle in PBE0. With ωB97M-V added for such saddles, 9 of the same cases give one, and ωB97M-V is off by a mean of 10 kJ/mol (6.3%), and most on Si2H6, whose saddle lies under its products. Its changes between like molecules are 83% off, and too few are clear for a verdict.", "from_the_separate_reactants_to_the_saddle_without_tunnelling": {"enthalpy_at_298_K_kJ_per_mol": {"ωB97M-V": 128.7, "PBE0-D3(BJ)": 125.6, "r²SCAN-D4": 114.4, "ωB97M(2)": 135.8, "CCSD(T)": 143.2}, "agreement": "The 5 values agree on its sign. They span 29 kJ/mol, or 22% of ωB97M-V's.", "its_parts_kJ_per_mol": {"ωB97M-V electronic energy": 134.5, "spin–orbit shift": 0.0, "PBE0-D3(BJ) zero-point energy": -1.3, "heating to 298 K": -4.5}, "PBE0-D3(BJ)_entropy_at_298_K_J_per_mol_K": -134, "ωB97M-V_Gibbs_energy_at_1_bar_kJ_per_mol": {"298 K": 168, "500 K": 197, "700 K": 225}, "D3(BJ)_dispersion's_part_of_PBE0's_value_kJ_per_mol": -4.7}, "saddle_in_PBE0-D3(BJ)": {"imaginary_wavenumber_cm⁻¹": 1089, "breaking": [{"bond": "F–H", "length_Å": 1.252, "order": 0.26}, {"bond": "Si–H", "length_Å": 1.708, "order": 0.41}], "forming": [{"bond": "H–H", "length_Å": 0.94, "order": 0.43}, {"bond": "Si–F", "length_Å": 2.001, "order": 0.24}], "moving_hydrogen's_intrinsic_charge_e": 0.29, "centre's_intrinsic_charge_e": 0.46, "atoms_Å": "Si 0.000 0.000 0.000; H -1.131 0.202 0.974; H -0.314 -1.636 0.380; Si 1.836 0.995 1.043; H 1.390 2.251 1.702; H 2.366 0.071 2.079; H 2.903 1.297 0.058; Si -0.842 0.794 -2.027; H -1.742 -0.231 -2.616; H 0.258 1.091 -2.976; H -1.627 2.030 -1.766; F 1.237 -1.216 -0.998; H 0.394 -1.733 -0.229"}}, "rates": {"method": "Transition-state theory for this one path, with no tunnelling or recrossing, for a free precursor molecule in 100 Pa of the co-reactant. It's capped where the step or its reverse would outrun the collisions of hard spheres 5 Å across. Where the two bind by over about 90 kJ/mol, most of the precursor can be held as their complex, and reacts more slowly than this. It's the forward rate alone, in the high-pressure limit, so a small molecule at a reactor's pressure can be far slower, and a surface far faster. The rates aren't checked against measurements, and an error of 10 kJ/mol changes one 8-fold at 300 °C. The methods share their entropies, whose error can be tenfold too, and isn't in the spread.", "200 °C": {"log10_of_the_rate_per_s": {"ωB97M-V": -11.3, "PBE0-D3(BJ)": -11.0, "r²SCAN-D4": -9.7, "ωB97M(2)": -12.1, "CCSD(T)": -12.9}, "spread_across_methods_in_powers_of_ten": 3.2, "in_ωB97M-V": {"set_by": "the saddle", "ΔH_kJ_per_mol": 128, "log10_of_the_prefactor_of_exp(−ΔH/RT)_per_s": 2.8}}, "300 °C": {"log10_of_the_rate_per_s": {"ωB97M-V": -8.8, "PBE0-D3(BJ)": -8.5, "r²SCAN-D4": -7.5, "ωB97M(2)": -9.4, "CCSD(T)": -10.1}, "spread_across_methods_in_powers_of_ten": 2.6, "in_ωB97M-V": {"set_by": "the saddle", "ΔH_kJ_per_mol": 127, "log10_of_the_prefactor_of_exp(−ΔH/RT)_per_s": 2.8}}, "400 °C": {"log10_of_the_rate_per_s": {"ωB97M-V": -7.0, "PBE0-D3(BJ)": -6.8, "r²SCAN-D4": -5.9, "ωB97M(2)": -7.6, "CCSD(T)": -8.2}, "spread_across_methods_in_powers_of_ten": 2.2, "in_ωB97M-V": {"set_by": "the saddle", "ΔH_kJ_per_mol": 127, "log10_of_the_prefactor_of_exp(−ΔH/RT)_per_s": 2.9}}}, "species": [{"species": "Si3H8", "name": "trisilane", "formula": "H8Si3", "spin": "singlet", "starts_relaxed": {"by the learned potential": 16, "by DFT, until clearly higher": 1}, "in_PBE0-D3(BJ)": {"bonds_to_the_centre": [{"ligand": "H", "count": 2, "distances_Å": {"Si–H": 1.489}, "bond_order": 0.97, "relaxed_force_constant_N_per_m": 275, "ligand's_intrinsic_charge_e": -0.09}, {"ligand": "SiH3", "count": 2, "distances_Å": {"Si–Si": 2.338}, "bond_order": 1.0, "relaxed_force_constant_N_per_m": 167, "ligand's_intrinsic_charge_e": 0.01}], "angles_degrees": {"H–Si–H": [108], "H–Si–Si": [110], "Si–Si–Si": [110]}, "centre's_charge_e": {"intrinsic": 0.15}, "dipole_moment_D": 0.09, "highest_filled_level_eV": -8.02, "orbital_gap_eV": 7.62, "zero_point_energy_kJ_per_mol": 173.0, "entropy_at_298_K_J_per_mol_K": 343, "strongest_harmonic_infrared_bands_[cm⁻¹,km/mol]": [[705, 263], [865, 288], [878, 174], [941, 164], [2220, 412]], "atoms_Å": "Si 0.000 0.000 0.000; H -1.119 0.179 0.966; H 0.279 -1.458 -0.119; Si 1.903 1.103 0.793; H 1.623 2.557 0.923; H 2.318 0.576 2.120; H 3.026 0.922 -0.165; Si -0.622 0.854 -2.085; H -1.834 0.170 -2.609; H 0.488 0.667 -3.057; H -0.907 2.308 -1.968"}}, {"species": "HF", "name": "hydrogen fluoride", "formula": "HF", "smiles": "F", "spin": "singlet"}, {"species": "SiH(SiH3)2F", "name": "fluorobis(silyl)silane", "formula": "H7FSi3", "spin": "singlet", "starts_relaxed": {"by the learned potential": 16, "by DFT, until clearly higher": 1}, "in_PBE0-D3(BJ)": {"bonds_to_the_centre": [{"ligand": "H", "count": 1, "distances_Å": {"Si–H": 1.49}, "bond_order": 0.92, "relaxed_force_constant_N_per_m": 274, "ligand's_intrinsic_charge_e": -0.12}, {"ligand": "SiH3", "count": 2, "distances_Å": {"Si–Si": 2.344}, "bond_order": 0.96, "relaxed_force_constant_N_per_m": 165, "ligand's_intrinsic_charge_e": -0.01}, {"ligand": "F", "count": 1, "distances_Å": {"Si–F": 1.615}, "bond_order": 0.65, "relaxed_force_constant_N_per_m": 473, "ligand's_intrinsic_charge_e": -0.56}], "angles_degrees": {"F–Si–H": [107], "F–Si–Si": [109], "H–Si–Si": [109, 110], "Si–Si–Si": [112]}, "centre's_charge_e": {"intrinsic": 0.71}, "dipole_moment_D": 1.19, "highest_filled_level_eV": -7.92, "orbital_gap_eV": 6.85, "zero_point_energy_kJ_per_mol": 159.9, "entropy_at_298_K_J_per_mol_K": 370, "strongest_harmonic_infrared_bands_[cm⁻¹,km/mol]": [[723, 255], [838, 178], [860, 240], [933, 90], [2222, 347]], "atoms_Å": "Si 0.000 0.000 0.000; H -0.437 -1.291 0.602; Si 0.723 -0.367 -2.199; H -0.357 -0.960 -3.030; H 1.173 0.907 -2.817; H 1.873 -1.309 -2.150; Si 1.684 0.950 1.324; H 1.211 1.186 2.713; H 2.831 0.003 1.354; H 2.141 2.237 0.737; F -1.285 0.978 -0.015"}}, {"species": "H2", "name": "hydrogen", "formula": "H2", "smiles": "[H][H]", "spin": "singlet"}], "run_times": ["search over shapes, conformers and spins, with the learned potential OrbMol-v2, 4 runs (2 to 11 atoms): 10 to 20 s each on 4 vCPUs (AMD EPYC).", "PBE0-D3(BJ) relaxations and vibrations, in the DFT code, 4 runs (2 to 11 atoms): 3 to 78 s each on 4 vCPUs (AMD EPYC).", "single points in four functionals, with PBE0's charges and bond orders, in the DFT code, 5 runs (2 to 13 atoms): 9 to 57 s each on 4 vCPUs (AMD EPYC).", "CCSD(T) in a triple-zeta basis, and MP2 in a quadruple-zeta one, in the DFT code (11 atoms): 22 s on 8 vCPUs (AMD EPYC).", "CCSD(T) in a triple-zeta basis, and MP2 in a quadruple-zeta one, in the DFT code, 2 runs (2 atoms): 3 s each on 4 vCPUs (AMD EPYC).", "CCSD(T) in a triple-zeta basis, and MP2 in a quadruple-zeta one, in the DFT code, 2 runs (11 to 13 atoms): 22 to 30 s each on 16 vCPUs (AMD EPYC).", "search for the saddle point, with the learned potential OrbMol-v2 (13 atoms): 115 s on 4 vCPUs (AMD EPYC).", "PBE0-D3(BJ) saddle search and vibrations, in the DFT code (13 atoms): 79 s on 4 vCPUs (AMD EPYC)."]}